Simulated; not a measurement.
{"material": "amorphous SiO₂/largely crystalline HfO₂ with an oxide layer of 75% Zr and 25% Ca", "family": "dipole layers between amorphous silica and largely crystalline hafnia", "design": {"dopant": "Zr", "codopant": "Ca", "share": 25}, "added_cations_1e14_per_cm2": {"Ca": 1.81, "Zr": 5.44}, "method": "Learned potentials made this structure. NEP89 quenched the two films, and PET-MAD relaxed them, and then, with every mass set to 25 u, melted the middle of the stack at 5000 K, held it at 3200 K for 4.5 ps, cooled it to 1400 K in 9 ps and then to 100 K, and relaxed it. r²SCAN at 500 eV (PAW, Γ point, dipole correction) then relaxed it for up to 12 steps, towards 0.12 eV/Å. Atoms tagged 0 stayed where the potentials put them, and those tagged 2 moved as one body. The undoped stacks' and crystalline oxides' values were calculated beforehand in the DFT code, with the same PAW files. A threshold shift is the vacuum step of a blank, which is the same stack with a layer of HfO₂, less this stack's.", "check_against_measurements": "This method missed its check: for six elements, differences between mean shifts were 0.32 V off, where 0.25 was allowed and predicting no change gives 0.44. That supports a large change's direction, and not its size. The other quantities are unchecked. No measured shift was compared for Ca. No measured shift was compared for Zr.", "limits": "There is no silicon channel, gate metal or fixed charge, and the layer was put at the interface by hand. The potentials have no explicit long-range electrostatics. PET-MAD's energies favour large dipoles more than r²SCAN's do, so it probably exaggerates differences between layers. The slab's free faces can set its gap. The melt's height is fixed by an assumed volume for each oxide, which the added thickness mostly repeats.", "note": "This is one small glass. Its step scatters from glass to glass by 0.6 to 1.2 V, depending on the layer, so only the mean of many is a prediction. A state's shares are as the DFT code divides it among the atoms, and another division would give other shares.", "zero_of_the_shifts": "The blank only adds HfO₂ to HfO₂, which should shift nothing, yet its vacuum step lies 0.26 ± 0.05 V from that of the stack with no layer, for an unknown cause. So the zero of these shifts is unsure by about that much, and those from the blank were mostly more negative than the measured ones.", "threshold_shift_of_all_cells_V": {"mean": -0.308, "standard_error": 0.065, "cells": 126, "mean_from_the_stack_with_no_layer": -0.053}, "r2SCAN": {"vacuum_step_hafnia_less_silica_eV": -1.308, "slab_gap_eV": 4.033, "highest_filled_state_shares": {"O": 0.94, "Si": 0.05, "Hf": 0.0, "Zr": 0.0, "Ca": 0.0}, "lowest_empty_state_shares": {"O": 0.37, "Si": 0.0, "Hf": 0.49, "Zr": 0.13, "Ca": 0.0}, "threshold_shift_V": -0.107, "largest_force_left_eV_per_angstrom": 0.096, "dopants": {"Ca": {"effective_coordination_number": 4.93, "oxygen_bond_angstrom": 2.373, "share_of_its_oxygens_on_Si": 0.7, "share_of_its_oxygens_on_Hf": 0.5}, "Zr": {"effective_coordination_number": 4.79, "oxygen_bond_angstrom": 2.05, "share_of_its_oxygens_on_Si": 0.25, "share_of_its_oxygens_on_Hf": 0.71}}, "Si_O_Si_bridges": 42, "oxygens_on_one_Si": 11, "O_O_bonds": 0}, "structure_from_the_learned_potentials": {"cell_angstrom": [10.5, 10.5, 29.0], "elements": "O O O O O Si Si O Si Si Si O Si Si O O O Si O Si Si O O Si Si Si O O O O O Si O O O O O O O O Si O O O Si O O O O O O O O Si O O O Si Si O Si Si Si O Si O Si O O O O O Hf O O O Hf O Hf O O O O O O O Hf O O O Hf Hf O O O O Hf O O O O O O Hf Hf O Hf O Hf O O Hf O O Hf Hf O O Hf O Hf O Hf O Hf O Hf O O Hf O Hf O O Hf O O O O O O O Hf Hf O O O O Zr Zr Zr Ca O O Zr O O O O O Zr Zr O O Ca O", "tags": "1010110000001111001011010011000100110011101000010101110010110100101101102112222212121122122122212121111111122221112221122112111222121212212112111111111111111111111111", "positions_angstrom": [[10.003, 8.037, 11.381], [6.463, 9.793, 5.3], [8.727, 7.641, 13.818], [7.145, 3.904, 5.681], [5.913, 2.437, 13.56], [9.29, 0.767, 9.014], [5.062, 9.721, 6.138], [4.737, 3.018, 6.224], [2.286, 0.317, 6.218], [1.471, 7.931, 7.487], [6.609, 5.971, 8.573], [3.157, 4.156, 7.954], [2.405, 7.736, 13.531], [9.979, 8.305, 13.004], [1.103, 8.081, 9.078], [10.047, 9.88, 13.353], [5.326, 6.929, 8.199], [5.747, 4.28, 6.416], [2.62, 9.358, 13.416], [3.699, 2.698, 7.414], [0.392, 8.893, 10.277], [5.468, 1.959, 11.05], [3.79, 0.089, 5.582], [2.024, 2.782, 12.032], [8.681, 3.822, 6.249], [6.807, 9.943, 8.567], [9.795, 9.943, 9.745], [5.75, 7.89, 11.989], [4.597, 8.189, 6.028], [6.177, 4.528, 7.966], [0.676, 4.201, 8.593], [4.529, 2.787, 10.071], [8.748, 3.639, 7.869], [8.982, 10.395, 5.361], [0.775, 7.418, 13.504], [6.642, 6.09, 10.172], [1.889, 9.407, 6.929], [8.011, 6.479, 7.852], [9.888, 2.088, 9.716], [7.666, 0.794, 8.956], [2.197, 4.431, 9.254], [4.516, 2.015, 8.633], [2.616, 3.006, 10.391], [9.978, 0.842, 7.577], [9.97, 1.032, 5.961], [5.452, 10.163, 7.677], [8.366, 7.775, 5.538], [6.595, 0.07, 12.284], [2.732, 6.909, 7.234], [1.578, 9.676, 11.031], [0.962, 0.732, 5.354], [8.09, 2.336, 11.993], [4.19, 9.94, 11.341], [2.744, 10.188, 12.014], [9.45, 2.54, 5.602], [2.49, 1.681, 7.091], [5.356, 5.195, 12.738], [7.912, 9.303, 5.879], [5.744, 9.402, 11.455], [6.392, 9.279, 9.95], [9.066, 6.73, 6.593], [9.28, 3.5, 11.949], [4.341, 6.862, 6.889], [4.889, 5.607, 5.984], [6.569, 1.72, 12.264], [9.337, 5.275, 5.911], [9.752, 3.606, 9.134], [6.998, 9.315, 19.079], [0.046, 7.358, 6.923], [2.574, 5.684, 10.12], [9.201, 4.311, 10.495], [7.828, 9.237, 7.513], [9.59, 9.332, 22.16], [9.603, 0.695, 17.919], [4.017, 5.87, 20.118], [0.203, 0.582, 21.881], [6.921, 7.582, 23.251], [5.77, 2.332, 23.69], [4.331, 2.33, 22.171], [2.962, 9.323, 23.633], [9.379, 9.415, 19.99], [0.518, 5.832, 23.696], [9.53, 4.047, 18.023], [5.771, 5.835, 23.69], [9.402, 7.645, 18.062], [8.646, 2.0, 15.257], [6.922, 4.082, 23.256], [2.961, 5.827, 23.644], [2.136, 2.398, 18.582], [0.203, 4.08, 21.884], [9.587, 2.332, 22.163], [2.846, 7.496, 19.569], [2.925, 0.58, 21.685], [5.45, 4.08, 21.874], [2.962, 2.322, 23.649], [9.778, 6.121, 15.998], [9.589, 5.832, 22.159], [1.282, 4.46, 16.517], [0.518, 2.329, 23.7], [10.368, 9.089, 16.136], [4.693, 0.539, 18.153], [5.356, 5.102, 15.64], [9.328, 5.838, 20.0], [4.668, 3.853, 14.167], [0.2, 5.71, 17.79], [7.119, 1.116, 17.7], [0.265, 9.362, 18.274], [5.452, 7.578, 21.865], [4.333, 5.828, 22.17], [2.928, 7.568, 21.685], [8.209, 2.336, 23.628], [8.004, 7.558, 19.523], [7.87, 9.748, 15.857], [4.094, 7.28, 17.82], [1.67, 7.577, 23.27], [1.668, 4.077, 23.276], [8.178, 4.082, 21.671], [3.728, 2.758, 15.635], [8.705, 7.806, 15.959], [8.178, 0.586, 21.671], [6.919, 0.583, 23.254], [6.876, 5.887, 19.18], [3.04, 0.363, 19.388], [8.209, 9.333, 23.621], [2.976, 4.094, 19.595], [4.1, 2.274, 20.077], [8.199, 0.649, 19.58], [2.926, 4.07, 21.692], [0.519, 9.33, 23.697], [4.335, 9.328, 22.162], [6.906, 7.521, 16.964], [1.67, 0.578, 23.272], [6.813, 2.375, 19.928], [0.206, 7.583, 21.876], [8.12, 4.15, 19.574], [5.77, 9.332, 23.684], [8.21, 5.836, 23.623], [4.057, 9.18, 20.002], [8.18, 7.58, 21.669], [9.282, 2.35, 20.045], [4.745, 9.336, 16.037], [5.448, 0.582, 21.869], [8.609, 2.428, 17.085], [6.306, 9.692, 17.157], [2.145, 10.223, 17.519], [2.806, 3.75, 13.065], [1.57, 9.379, 19.805], [4.419, 4.163, 18.175], [3.046, 8.56, 16.539], [5.557, 5.807, 17.434], [5.508, 2.375, 18.462], [0.386, 5.164, 14.332], [0.774, 1.473, 15.537], [1.505, 7.633, 17.88], [2.039, 2.591, 16.564], [1.613, 5.515, 19.278], [9.066, 4.635, 13.054], [4.788, 4.313, 10.216], [7.041, 3.699, 17.672], [2.736, 7.302, 15.048], [4.541, 6.095, 11.191], [9.751, 0.266, 15.116], [2.474, 1.256, 12.308], [3.124, 6.93, 12.39], [7.499, 6.239, 12.272], [0.399, 3.013, 12.129]]}, "structure_after_r2SCAN": {"cell_angstrom": [10.5, 10.5, 29.0], "elements": "O O O O O Si Si O Si Si Si O Si Si O O O Si O Si Si O O Si Si Si O O O O O Si O O O O O O O O Si O O O Si O O O O O O O O Si O O O Si Si O Si Si Si O Si O Si O O O O O Hf O O O Hf O Hf O O O O O O O Hf O O O Hf Hf O O O O Hf O O O O O O Hf Hf O Hf O Hf O O Hf O O Hf Hf O O Hf O Hf O Hf O Hf O Hf O O Hf O Hf O O Hf O O O O O O O Hf Hf O O O O Zr Zr Zr Ca O O Zr O O O O O Zr Zr O O Ca O", "tags": "1010110000001111001011010011000100110011101000010101110010110100101101102112222212121122122122212121111111122221112221122112111222121212212112111111111111111111111111", "positions_angstrom": [[10.02, 7.883, 11.198], [6.463, 9.793, 5.3], [8.807, 7.44, 13.641], [7.145, 3.904, 5.681], [6.043, 2.414, 13.498], [9.315, 0.758, 9.024], [5.062, 9.721, 6.138], [4.737, 3.018, 6.224], [2.286, 0.317, 6.218], [1.471, 7.931, 7.487], [6.609, 5.971, 8.573], [3.157, 4.156, 7.954], [2.44, 7.642, 13.36], [10.028, 8.109, 12.811], [1.165, 8.076, 9.062], [10.105, 9.687, 13.121], [5.326, 6.929, 8.199], [5.747, 4.28, 6.416], [2.611, 9.284, 13.475], [3.699, 2.698, 7.414], [0.438, 8.861, 10.25], [5.5, 1.925, 11.036], [3.79, 0.089, 5.582], [2.058, 2.714, 12.002], [8.681, 3.822, 6.249], [6.807, 9.943, 8.567], [9.874, 9.959, 9.757], [5.863, 7.841, 11.988], [4.597, 8.189, 6.028], [6.177, 4.528, 7.966], [0.676, 4.201, 8.593], [4.55, 2.757, 10.072], [8.748, 3.639, 7.869], [8.982, 10.395, 5.361], [0.844, 7.25, 13.285], [6.655, 6.067, 10.161], [1.889, 9.407, 6.929], [8.011, 6.479, 7.852], [9.916, 2.09, 9.701], [7.689, 0.771, 8.985], [2.196, 4.403, 9.247], [4.516, 2.015, 8.633], [2.655, 2.956, 10.383], [9.978, 0.842, 7.577], [9.97, 1.032, 5.961], [5.452, 10.163, 7.677], [8.366, 7.775, 5.538], [6.67, 0.023, 12.252], [2.732, 6.909, 7.234], [1.627, 9.571, 11.072], [0.962, 0.732, 5.354], [8.149, 2.262, 11.888], [4.242, 9.893, 11.432], [2.778, 10.114, 12.056], [9.45, 2.54, 5.602], [2.49, 1.681, 7.091], [5.313, 5.165, 12.654], [7.912, 9.303, 5.879], [5.798, 9.347, 11.47], [6.364, 9.256, 9.929], [9.066, 6.73, 6.593], [9.312, 3.435, 11.911], [4.341, 6.862, 6.889], [4.889, 5.607, 5.984], [6.643, 1.662, 12.207], [9.337, 5.275, 5.911], [9.755, 3.604, 9.124], [7.233, 9.07, 18.834], [0.046, 7.358, 6.923], [2.577, 5.644, 10.113], [9.215, 4.302, 10.486], [7.828, 9.237, 7.513], [9.851, 9.029, 21.806], [9.839, 0.385, 17.538], [4.312, 5.585, 19.733], [0.464, 0.279, 21.527], [7.182, 7.278, 22.897], [6.031, 2.029, 23.336], [4.592, 2.027, 21.817], [3.223, 9.02, 23.279], [9.641, 9.134, 19.652], [0.779, 5.529, 23.342], [9.8, 3.766, 17.678], [6.032, 5.532, 23.336], [9.673, 7.379, 17.782], [8.738, 1.701, 14.956], [7.183, 3.779, 22.902], [3.222, 5.524, 23.29], [2.326, 2.129, 18.312], [0.464, 3.777, 21.53], [9.848, 2.029, 21.809], [3.07, 7.211, 19.233], [3.186, 0.277, 21.331], [5.712, 3.777, 21.52], [3.223, 2.019, 23.295], [10.02, 5.865, 15.735], [9.85, 5.529, 21.805], [1.569, 4.243, 16.268], [0.779, 2.026, 23.346], [10.595, 8.794, 15.834], [4.944, 0.244, 17.808], [5.562, 4.967, 15.494], [9.601, 5.545, 19.628], [4.768, 3.784, 14.084], [0.438, 5.459, 17.53], [7.37, 0.828, 17.401], [0.508, 9.093, 17.956], [5.713, 7.275, 21.511], [4.594, 5.525, 21.816], [3.189, 7.265, 21.331], [8.47, 2.033, 23.274], [8.217, 7.283, 19.173], [8.081, 9.449, 15.633], [4.309, 7.078, 17.519], [1.931, 7.274, 22.916], [1.93, 3.774, 22.922], [8.439, 3.779, 21.317], [3.925, 2.52, 15.43], [8.924, 7.523, 15.755], [8.439, 0.283, 21.317], [7.18, 0.28, 22.9], [7.115, 5.572, 18.963], [3.302, 0.074, 19.069], [8.47, 9.03, 23.267], [3.206, 3.796, 19.268], [4.344, 1.968, 19.732], [8.442, 0.357, 19.245], [3.187, 3.767, 21.338], [0.78, 9.027, 23.343], [4.596, 9.025, 21.808], [7.171, 7.257, 16.889], [1.932, 0.275, 22.918], [7.057, 2.064, 19.633], [0.467, 7.28, 21.522], [8.392, 3.852, 19.237], [6.032, 9.029, 23.33], [8.471, 5.533, 23.269], [4.317, 8.896, 19.66], [8.441, 7.277, 21.315], [9.55, 2.05, 19.668], [5.008, 8.99, 15.706], [5.71, 0.279, 21.515], [8.859, 2.156, 16.768], [6.505, 9.416, 16.906], [2.384, 9.977, 17.189], [2.786, 3.705, 13.053], [1.829, 9.101, 19.478], [4.657, 3.844, 17.87], [3.262, 8.336, 16.198], [5.72, 5.576, 17.332], [5.776, 2.081, 18.146], [0.656, 4.917, 14.087], [0.838, 1.336, 15.314], [1.744, 7.37, 17.558], [2.212, 2.342, 16.308], [1.881, 5.27, 18.998], [9.11, 4.53, 13.045], [4.809, 4.28, 10.174], [7.306, 3.405, 17.402], [2.844, 7.001, 14.779], [4.59, 6.092, 11.085], [9.897, 0.005, 14.91], [2.494, 1.191, 12.303], [3.2, 7.103, 12.108], [7.496, 6.102, 12.272], [0.441, 2.968, 12.078]]}, "run_times": ["melt and quench of 2 cells with the learned potential PET-MAD, 64 runs (166 atoms): 1,982 to 6,646 s each on 4 vCPUs (AMD EPYC, Intel Xeon).", "r²SCAN relaxation, 126 runs (166 atoms): 110 to 870 s each on 16 vCPUs (AMD EPYC, Intel Xeon).", "HSE06 single point, 4 runs (166 atoms): 451 to 991 s each on 16 vCPUs (AMD EPYC, Intel Xeon)."]}